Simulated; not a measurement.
{"formula": "C4H8ClN5", "space_group": "P-1", "property": "spin–orbit splittings at the band edges", "method": {"name": "r²SCAN with spin–orbit coupling", "program": "dft", "known_error": "In our tests on 11 semiconductors with no atom heavier than tellurium, r²SCAN's split-off energies were typically 5% under the measured ones (in Carrier and Wei, arXiv:cond-mat/0403409), while its gaps are usually too narrow, and its spin splittings have had only one test against measurement (Sakano et al., arXiv:1205.3005)."}, "notes": ["The bands, and so the gap, were made self-consistent with spin–orbit coupling, with no atom moved.", "The crystal has an inversion, which with time reversal keeps every level twofold, so no band's spins are split.", "Coordinates of k are in the reciprocal axes of the conventional cell.", "The remaining notes are on the crystal's structure and ground state.", "In a crystal of molecules, the gap in r²SCAN+rVV10 was typically 35 to 45% narrower than by G₀W₀ in our tests."], "caution": "The crystal's structure or ground state is in some doubt; see the notes after the results.", "structure": {"cell": {"a": 5.274, "b": 7.901, "c": 9.35, "alpha": 67.73, "beta": 77.37, "gamma": 69.88}, "sites": [["C", "2i", 0.0231, 0.3649, 0.3382], ["C", "2i", 0.0372, 0.9474, 0.8532], ["C", "2i", 0.0817, 0.8527, 0.7375], ["C", "2i", 0.2888, 0.789, 0.5157], ["H", "2i", 0.0641, 0.0896, 0.7978], ["H", "2i", 0.1631, 0.0442, 0.0828], ["H", "2i", 0.151, 0.5489, 0.3888], ["H", "2i", 0.1878, 0.2986, 0.1329], ["H", "2i", 0.1909, 0.8618, 0.9355], ["H", "2i", 0.2971, 0.514, 0.2122], ["H", "2i", 0.4365, 0.0785, 0.6179], ["H", "2i", 0.5016, 0.7642, 0.3085], ["N", "2i", 0.0621, 0.2697, 0.2364], ["N", "2i", 0.1516, 0.6659, 0.5346], ["N", "2i", 0.1649, 0.4842, 0.3095], ["N", "2i", 0.2583, 0.8858, 0.6156], ["N", "2i", 0.4659, 0.8257, 0.392], ["Cl", "2i", 0.4028, 0.3261, 0.9141]], "relaxed_in": "r²SCAN+rVV10", "starting_structure": "a measured one from the Crystallography Open Database"}, "values": {"r²SCAN_gap_without_the_coupling_eV": 3.86, "r²SCAN_gap_with_the_coupling_eV": 3.86, "valence_top_at": "near k = (0.25, −0.25, 0.08)", "conduction_bottom_at": "zone-boundary point k = (0.5, 0, 0)", "valence_spin_splitting_meV": 0, "valence_spin_splitting_coefficient_α_eV_Å": 0, "conduction_spin_splitting_meV": 0, "conduction_spin_splitting_coefficient_α_eV_Å": 0}, "ground_state": {"method": "r²SCAN+rVV10", "program": "dft", "energy_above_hull_meV_per_atom": 69, "magnetic_order": "none"}, "notes_on_the_results": {"notes": ["Without the coupling, neither edge is a threefold level that lies clear of the other bands, so no split-off energy is given.", "The remaining notes are on the crystal's structure and ground state.", "Its volume ends 5% smaller and its cell's a ends 7% shorter than in the measured structure from which it began. The calculation leaves out thermal and zero-point expansion."]}, "run_times": {"this_property": ["r²SCAN single point, 2 runs (36 atoms): 6 s (36 k-points) and 8 s (140 k-points) on 16 vCPUs.", "r²SCAN single point with band energies, 2 runs (36 atoms, 36 k-points): 10 s (bands at 22 k-points) and 15 s (bands at 116 k-points) on 16 vCPUs (Intel Xeon).", "r²SCAN+SOC single point with band energies (36 atoms, 36 k-points, with a search for the band edges over many further k-points): 24 s on 16 vCPUs (Intel Xeon).", "Together these used 17 vCPU-minutes."]}}